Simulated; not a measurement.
{"formula": "CaLa2Al", "space_group": "P4/mmm", "property": "electric field gradients and quadrupole couplings", "method": {"name": "r²SCAN", "program": "dft", "known_error": "These runs use the DFT code's usual PAW data, as the ground state did."}, "notes": ["The gradients are for atoms at rest. Vzz is the tensor's principal value of largest size. A coupling is the size of eQVzz/h, for the isotope's tabulated quadrupole moment Q (Stone, IAEA, INDC(NDS)-0833, 2021).", "The gradients are those of the magnetic state, whose order, uneven filling of the orbitals or slight distortion can give a site a gradient or an asymmetry that the structure's symmetry forbids. Where it makes a site's atoms differ, the largest is given. An NQR line leaves out the hyperfine field of that order, which would split it."], "caution": "Some of these results are doubtful; see the notes after them.", "structure": {"cell": {"a": 3.707, "c": 10.219}, "sites": [["Ca", "1a", 0, 0, 0], ["La", "2h", 0.5, 0.5, 0.3112], ["Al", "1b", 0, 0, 0.5]], "relaxed_in": "r²SCAN", "starting_structure": "a calculated one from the Alexandria database"}, "values": {"sites": {"Ca": {"Vzz_1e21_V_per_m2": -1.11, "asymmetry": 0.3, "isotope": "43Ca", "quadrupole_coupling_size_MHz": 1.1, "highest_NQR_line_MHz": 0.233}, "La": {"Vzz_1e21_V_per_m2": -6.32, "asymmetry": 0.48, "isotope": "139La", "quadrupole_coupling_size_MHz": 31.5, "highest_NQR_line_MHz": 6.59}, "Al": {"Vzz_1e21_V_per_m2": -2.01, "asymmetry": 0.04, "Vzz_axis": "along c", "isotope": "27Al", "quadrupole_coupling_size_MHz": 7.14, "highest_NQR_line_MHz": 2.14}}}, "ground_state": {"method": "r²SCAN", "program": "dft", "energy_above_hull_meV_per_atom": 93, "magnetic_order": "antiferromagnetic", "kind_of_order_is_decided_in_this_method": false}, "notes_on_the_results": {"notes": ["By Löwdin's projections in the DFT code, Al's p orbital along the axis of Vzz holds 0.82 electrons, and the two across it 0.66 each on average. These counts move charge from anions to cations, so they compare only between sites with like neighbours, and to about 0.03 electron. In our tests an imbalance of under 0.2 electron followed the gradient poorly.", "At Ca and La, a coarser mesh of k-points may change the gradient by up to a quarter, or by 0.04 × 10²¹ V/m² where it is small.", "The remaining notes are on the crystal's structure and ground state.", "The magnetic order is undecided, since the lowest states are too close to rank with confidence. DFT often gives a metal weak moments that the real one lacks, so this one's may not be real.", "In its magnetic order, a distortion strains the crystal by up to 0.3%, which is averaged out in the structure that is given."]}, "run_times": {"this_property": ["r²SCAN single point with electric field gradients (8 atoms, 1,428 k-points, spin-polarised): 3.4 min on 16 vCPUs (Intel Xeon).", "r²SCAN single point with electric field gradients on a coarser k-mesh as a check (8 atoms, 700 k-points, spin-polarised): 2.8 min on 4 vCPUs (Intel Xeon).", "r²SCAN single point, 2 runs (8 atoms, 784 k-points, spin-polarised): 44 to 75 s each on 16 vCPUs.", "Together these used 97 vCPU-minutes."]}}